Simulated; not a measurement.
{"formula": "LiIr5Be6", "space_group": "Immm", "property": "optical response and colour of a metal", "method": {"name": "r²SCAN", "program": "dft", "known_error": "In our tests on 21 metals, its reflectance near 633 nm missed the measured one by 4 percentage points in the median, but by 19 to 28 in copper, TiN and AuAl₂, and in an earlier test by 38 in VN."}, "notes": ["The spectrum is that of independent particles, without local fields or spin–orbit coupling. The free electrons' damping isn't calculated, but taken as 0.1 eV. The transitions between bands are smeared by 0.1 eV, and their lifetimes, which would smooth peaks and dips, are left out.", "A reflectance is a flat surface's at normal incidence, and the colour is that of its mirror reflection in daylight. They and ε are means over polarisations. The film is free-standing and has that mean ε, and the sunlight is AM1.5G. The sphere is far smaller than the wavelength, and a value for a range is a mean over photon energy.", "The lowest plasmon is taken as the first energy at which ε₁ rises through zero with an ε₂ under 2, or under 5 if that zero is sharp."], "values": {"unscreened_plasma_energy_of_free_electrons_eV": 5.54, "least_unscreened_plasma_energy_over_polarisations_eV": 4.71, "polarisation_of_plasmon_and_onset": "along a", "lowest_plasmon_eV": null, "interband_onset_eV": null, "reflectance_percent": {"450 nm": 52, "550 nm": 50, "633 nm": 51, "650 nm": 52}, "permittivity_at_633_nm": {"ε1": -0.56, "ε2": 16}, "interband_ε2": {"0.5 eV": 69, "0.75 eV": 39, "1 eV": 30, "1.25 eV": 21, "1.5 eV": 17, "2 eV": 15, "3 eV": 13, "5 eV": 7.6}, "plasmonic_quality_−ε1/ε2_at_633_nm": 0.04, "colour_CIELAB": {"L*": 76, "a*": 1, "b*": -2, "C*": 2}, "sunlight_absorbed_by_an_opaque_piece_percent": 39, "daylight_through_a_10_nm_film_percent": 27, "width_of_hyperbolic_range_eV": 0.0, "absorption_of_a_small_sphere_in_water_um2_per_um3": {"400 to 700 nm": 16, "700 to 1350 nm": 6.0}, "mean_interband_ε2_from_800_to_2500_nm": 31}, "structure": {"cell": {"a": 3.914, "b": 5.634, "c": 11.622}, "sites": [["Li", "2a", 0, 0, 0], ["Ir", "2d", 0.5, 0, 0.5], ["Ir", "4i", 0, 0, 0.3305], ["Ir", "4j", 0.5, 0, 0.1521], ["Be", "4h", 0, 0.2229, 0.5], ["Be", "8l", 0, 0.2625, 0.1729]], "relaxed_in": "r²SCAN", "starting_structure": "a calculated one from the Alexandria database"}, "ground_state": {"method": "r²SCAN", "program": "dft", "energy_above_hull_meV_per_atom": 9, "magnetic_order": "none"}, "notes_on_the_results": {"notes": ["The free electrons' plasma energy is 5.54 eV (6.5 along a, 5.2 along b and 4.7 along c). The plasmon is given for light polarised along a, where the crystal conducts best. That polarisation's ε₁ first rises through zero at 2.37 eV, but with an ε₂ of 14 that is too damped to count as a plasmon. That polarisation has no plasmon up to 24 eV.", "For light polarised along a, the ε₂ of the transitions between bands is already over 1 at 0.3 eV, the lowest energy that is looked at, so no onset is given.", "At 633 nm, by axis, ε is −2.7 + 13i along a, −0.67 + 16i along b and 1.7 + 17i along c. Depending on the polarisation, it reflects 51% along a, 51% along b and 49% along c, a contrast of 2 points.", "The absorption of a small sphere of it in water has no strong, clear peak between 0.5 and 5 eV, but rises to 64 μm² per μm³ by 5 eV. The sphere's plasmon needs ε₁ near −3.5 and a small ε₂.", "From 3.71 eV to 4.86 eV, ε₁ is negative for one polarisation and positive for another, and that is the widest of several such stretches. But to count as hyperbolic it has to be larger in size than ε₂ in both, and no such range is 0.05 eV wide. Within that stretch it comes nearest at 3.84 eV, where ε is 0.49 + 9.6i along a, −0.33 + 12i along b and −2.7 + 10i along c."]}, "run_times": {"this_property": ["r²SCAN single point with independent-particle optics (12 atoms, 480 k-points, 240-point k-mesh for the optics, 120 bands, k·p interpolation between the k-points): 2.5 min on 4 vCPUs (Intel Xeon)."]}}